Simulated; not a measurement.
{"formula": "Au7Zn3Ga", "space_group": "C2/m", "property": "orbital make-up of the electronic states", "method": {"name": "r²SCAN, with Löwdin's projections of the states", "program": "our DFT code", "known_error": "In our tests on 61 crystals, our DFT code and VASP agreed within 0.05 eV on a centre and 1 point on a share nine times in ten, but another choice of orbitals often changes a share by 10 to 60% of itself, and typically moves a centre by 0.1 eV, or by 0.3 for an early metal's d and 0.7 for a metal's p."}, "notes": ["Our DFT code projects the states on free atoms' orbitals, made orthogonal by Löwdin's method, and our own script averages over energy, so counts and shares are approximate.", "A shell's centre is the mean energy of the middle 80% of its filled states, over all its element's atoms, and its marks are the means around their 10% and 90% points. Its count includes its share of the bonds, so a formally empty shell has one too.", "In our tests against measurement (in arXiv:1505.05245 and arXiv:2007.11150), r²SCAN put the d states of Zn and Cd 1.6 to 3.2 eV too high.", "Energies are from the Fermi level, and states are counted down to −12 eV, or −17 for Zn 3d, Ga 4s and Ga 4p. A shell may have gaps between its marks, so its centre is a mean and needn't be a level. Weight in a distant band can pull a mark far out, and the centre too.", "Densities of states are of both spins, and are converged to about 5%, except beside narrow peaks and in dips. Those at the Fermi level are averaged over about 0.1 eV, so beside a steep edge they take in its tail.", "These states are calculated without spin–orbit coupling, which would split Au 5d.", "The remaining notes are on the crystal's structure and ground state.", "The crystal's structure is within 0.1 Å of space group Immm."], "caution": "Some of these results are doubtful; see the notes after them.", "values": {"filled_shells": {"Au 5d": {"electrons_per_atom": 9.8, "centre_eV": -4.59, "lower_mark_eV": -6.4, "upper_mark_eV": -3.1}, "Zn 3d": {"electrons_per_atom": 10.0, "centre_eV": -7.67, "lower_mark_eV": -8.0, "upper_mark_eV": -6.6}, "Ga 4s": {"electrons_per_atom": 1.5, "centre_eV": -6.47, "lower_mark_eV": -9.3, "upper_mark_eV": -1.2}, "Ga 4p": {"electrons_per_atom": 2.5, "centre_eV": -3.84, "lower_mark_eV": -7.2, "upper_mark_eV": -0.7}}, "states_at_the_fermi_level_per_eV_per_atom": 0.26, "mean_states_per_eV_per_atom_in_ranges_from_the_fermi_level": {"−1.5 to 0 eV": 0.28, "−0.3 to 0 eV": 0.27, "0 to 0.3 eV": 0.26, "0 to 1.5 eV": 0.28}, "shares_at_the_fermi_level_percent": {"Au 5d": 15, "Ga 4p": 13, "Ga 4s": 3, "Zn 3d": 1, "the rest": 69}, "states_at_the_fermi_level_per_eV_per_atom_of_its_element": {"Au 5d": 0.061, "Zn 3d": 0.008, "Ga 4s": 0.083, "Ga 4p": 0.36}}, "structure": {"cell": {"a": 9.432, "b": 9.703, "c": 4.919, "beta": 120.98}, "sites": [["Au", "2a", 0, 0, 0], ["Au", "4i", 0.3203, 0, 0.8234], ["Au", "8j", 0.1741, 0.2773, 0.6747], ["Zn", "2d", 0, 0.5, 0.5], ["Zn", "4g", 0, 0.2688, 0], ["Ga", "2c", 0, 0, 0.5]], "relaxed_in": "r²SCAN", "starting_structure": "a calculated one from the Alexandria database"}, "ground_state": {"method": "r²SCAN", "program": "our DFT code", "energy_above_hull_meV_per_atom": 87, "magnetic_order": "none"}, "notes_on_the_results": {"notes": ["Within 1.5 eV of the Fermi level the density of states, per eV and atom and averaged over about 0.1 eV, is highest (0.35) at +1.40 eV. Within 1.5 eV of the Fermi level it is lowest (0.23) at +0.75 eV.", "The rest of the states lies in shells that aren't named, such as most elements' outer s, or in no orbital, as between the atoms. At the Fermi level it is so large that the named shells are a poor description. Most metals' empty p shells aren't projected on, so their neighbours' counts and shares take in part of that weight."]}, "run_times": {"this_property": ["Our DFT code, r²SCAN single point with density of states (11 atoms, 324 k-points, 1,936-point k-mesh for the density of states): 76 s on 16 vCPUs (Intel Xeon)."]}}